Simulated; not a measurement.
{"formula": "Ca5In2As6", "space_group": "Pbam", "property": "refractive index and optical absorption", "method": {"name": "r²SCAN+rVV10 by independent particles, moved to HSE06's gap, without excitons, local fields, phonons or spin–orbit coupling", "program": "dft", "known_error": "In our tests on 54 crystals with direct gaps over 1.2 eV, it missed the refractive index measured below the gap by 3% on average, while Abbe numbers were about a quarter too high, and absorption near the edge was often only half the measured."}, "notes": ["Local fields, which are strong in a molecule or a molecular ion, would lower the index most along its bonds, and can halve the birefringence.", "Coordinates of k are in the reciprocal axes of the conventional cell."], "caution": "Some of these results are doubtful; see the notes after them.", "structure": {"cell": {"a": 11.412, "b": 13.36, "c": 4.266}, "sites": [["Ca", "2a", 0, 0, 0], ["Ca", "4g", 0.0891, 0.2506, 0], ["Ca", "4g", 0.1789, 0.5122, 0], ["In", "4h", 0.1656, 0.7155, 0.5], ["As", "4g", 0.1614, 0.8287, 0], ["As", "4h", 0.0303, 0.41, 0.5], ["As", "4h", 0.1506, 0.0967, 0.5]], "relaxed_in": "r²SCAN+rVV10", "starting_structure": "a calculated one from the Alexandria database"}, "values": {"refractive_index_at_long_wavelengths": 3.18, "electronic_permittivity": 10.1, "refractive_index_at_589_nm": 3.68, "refractive_index_at_589_nm_by_polarisation": {"along a": 3.56, "along b": 3.92, "along c": 3.57}, "birefringence_at_long_wavelengths": 0.292, "birefringence_at_589_nm": 0.362, "abbe_number": null, "onset_of_direct_absorption_at_1_per_μm_eV": 1.46, "onset_above_band_gap_eV": 0.53, "onset_of_direct_absorption_at_10_per_μm_eV": 2.11, "direct_absorption_at_589_nm_per_μm": 10, "efficiency_of_an_ideal_solar_cell_0.5_μm_thick_by_direct_absorption_percent": 20.1}, "ground_state": {"method": "r²SCAN+rVV10", "program": "dft", "energy_above_hull_meV_per_atom": 0, "magnetic_order": "none"}, "notes_on_the_results": {"notes": ["Every transition is moved up by 0.33 eV, which makes the least direct gap 0.93 eV, as in HSE06. That is also its band gap.", "The transition across r²SCAN+rVV10's least direct gap, at a point near k = (0, 0.44, 0), is weak: its Kane energy 2|p|²/m is 0.04 eV, as a mean over polarisations (0.00 along a, 0.00 along b and 0.11 along c). That is summed over the 2 transitions within about 0.03 eV of the lowest. The first transition at that point whose mean Kane energy is 1 eV or more lies 0.84 eV higher.", "Direct absorption that is under 1 per μm, but can still matter in a thick piece, begins at the least direct gap of 0.93 eV.", "The polarisations' onsets lie close together: their spread, from where one reaches 1 per μm to where all do, is 0.07 eV.", "Up to 8 eV, the mean ε₂, smoothed by 0.1 eV, has a peak of 17 at 3.9 eV.", "Light of 589 nm lies above the direct gap, so the index there is the real part of a complex one, which we haven't tested and which can change fast with the wavelength. The mean index rises by 0.2910 from 656 to 486 nm, for an Abbe number of 9.2, which doesn't count, since the crystal absorbs at or near those wavelengths.", "Sunlight (AM1.5G) offers 51.9 mA/cm² above the band gap of 0.93 eV, of which a film 500 nm thick on a mirror, with no reflection at its front, absorbs 34.7. With only the radiative loss of a perfect absorber with that gap, a film's efficiency would be 20.1%.", "The onsets share the error of HSE06's gap. In our tests on 27 semiconductors to which it gave under 1 eV, HSE06 missed the measured gap by 0.2 eV on average.", "The remaining notes are on the crystal's structure and ground state.", "At its size, the gap in r²SCAN+rVV10 is typically 20 to 40% too narrow, by our tests, and can be under half the real one."]}, "run_times": {"this_property": ["HSE06 single point with band energies (26 atoms, 24 k-points, bands at 3 k-points): 50 s on 32 vCPUs (Intel Xeon).", "r²SCAN+rVV10 single point with independent-particle optics (26 atoms, 60 k-points, 30-point k-mesh for the optics, 334 bands, k·p interpolation between the k-points): 75 s on 16 vCPUs (AMD EPYC).", "r²SCAN+rVV10 single point with independent-particle optics (26 atoms, 60 k-points, 1 k-point for the optics, 89 empty bands): 34 s on 16 vCPUs (AMD EPYC).", "Together these used 56 vCPU-minutes."]}}